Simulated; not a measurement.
{"formula": "CsYTe3O8", "space_group": "R-3", "property": "an insulator's gap by self-consistent GW, the same whatever the starting functional", "method": {"name": "QSGW, starting from the crystal as relaxed in r²SCAN", "program": "VASP 6.6.1; our DFT code", "as_run": ["QSGW, by VASP on top of our DFT code's G₀W₀, on the structure that r²SCAN relaxed in our DFT code, without spin–orbit coupling or phonons. Starting from HSE06, the levels and orbitals are iterated in both G and the screening."], "by_quantity": ["band gap, least direct gap: QSGW"], "in_general": "Quasiparticle self-consistent GW iterates the levels and orbitals until they reproduce themselves, so it doesn't depend on the starting functional. Its screening lacks the attraction between electrons and holes and is too weak, so its gaps were 0.55 eV wider than measured ones on average over 154 crystals (Großmann and colleagues, 2025). Spin–orbit coupling and phonons, which both narrow gaps, are left out. Our DFT code calculates the first step and VASP the further cycles. Our own scripts extrapolate the first step in plane waves and k-points, add the cycles' change, corrected for their coarse mesh, and interpolate onto denser bands."}, "notes": ["QSGW, by VASP on top of our DFT code's G₀W₀, on the structure that r²SCAN relaxed in our DFT code, without spin–orbit coupling or phonons. Starting from HSE06, the levels and orbitals are iterated in both G and the screening."], "structure": {"cell": {"a": 7.341, "c": 29.149}, "sites": [["Cs", "6c", 0, 0, 0.1422], ["Y", "3a", 0, 0, 0], ["Y", "3b", 0, 0, 0.5], ["Te", "18f", 0.0011, 0.4972, 0.9402], ["O", "6c", 0, 0, 0.261], ["O", "6c", 0, 0, 0.383], ["O", "18f", 0.0062, 0.2486, 0.9515], ["O", "18f", 0.0413, 0.5244, 0.1227]], "relaxed_in": "r²SCAN", "starting_structure": "a measured one from the Crystallography Open Database"}, "values": {"band_gap_by_QSGW_in_eV": 6.39, "least_direct_gap_by_QSGW_in_eV": 6.44}, "notes_on_the_results": {"notes": ["Band gap by QSGW: 6.39 eV, indirect, from a point near k = (0, 0.39, 0.3) to a point near k = (0.65, −0.29, 0.49). The least direct gap is 6.44 eV, at a point near k = (0.48, −0.19, 0.17). Other k-points, in another valley or along a flat band, lie so near an edge in energy that whether the gap is direct is too close to tell. Taken at face value, the valence band is 0.05 eV lower at a point near k = (0.29, 0, 1.25) than at a point near k = (0, 0.39, 0.3). Here k is in the reciprocal axes of the conventional cell.", "Between the two edge states HSE06 gives a gap of 4.68 eV, one step of GW from it gives 5.69 and QSGW gives 6.39.", "Spin–orbit coupling narrows r²SCAN's gap by 0.04 eV, which isn't included."], "on_the_method": {"caveats": ["The numerical error is about ±0.18 eV, its largest part from interpolating between the mesh's k-points."], "uncertainty_of_the_calculation": {"band gap": "0.18 eV"}}}, "run_times": {"this_calculation": ["Our DFT code, G₀W₀@HSE06 quasiparticle energies with their ground state (26 atoms, 2×2×2 k-mesh, 1,146 bands, 100 eV screening cutoff): 60 s on 16 vCPUs (Intel Xeon).", "Our DFT code, G₀W₀@HSE06 quasiparticle energies with their ground state (26 atoms, 16 k-points, 1,146 bands, 100 eV screening cutoff): 22 s on 60 vCPUs (AMD EPYC).", "Our DFT code, G₀W₀@r²SCAN quasiparticle energies with their ground state, 3 runs (26 atoms, 1 k-point): from 9 s (1,146 bands, 100 eV screening cutoff) to 77 s (2,298 bands, 165 eV screening cutoff) on 4 vCPUs (AMD EPYC), summing to 2.1 min.", "Our DFT code, G₀W₀@r²SCAN quasiparticle energies with their ground state (26 atoms, 1 k-point, 4,433 bands, 260 eV screening cutoff): 92 s on 16 vCPUs (AMD EPYC).", "Our DFT code, r²SCAN single point with band energies, 2 runs (26 atoms, 25 k-points): 6 s (bands at 2 k-points) and 7 s (bands at 4 k-points) on 4 vCPUs (AMD EPYC).", "Our DFT code, r²SCAN+SOC single point with band energies (26 atoms, 25 k-points, with a search for the band edges over many further k-points): 28 s on 16 vCPUs (AMD EPYC)."]}}